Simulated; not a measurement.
{"formula": "PrSiP3", "space_group": "Pna2_1", "property": "Bader charges", "method": {"name": "r²SCAN, with Bader's analysis of the density", "program": "our DFT code", "known_error": "In our tests on ten compounds of lanthanides with 4f in the core, our DFT code's charge on the lanthanide was 0.03 to 0.08 e higher than VASP's, and no other element's differed by more."}, "notes": ["Sites are numbered by element in the order of the structure's list, and are given only where an element's atoms differ by 0.05 e or more.", "A Bader charge is not an oxidation state: in a salt it's usually smaller, and in an alloy it also counts how the atoms share the space.", "Our own script averages the atoms' charges, and gives any maximum of the density on a bond between two like atoms of a non-metal or metalloid to those atoms.", "The remaining notes are on the crystal's structure and ground state.", "Pr is calculated as trivalent, with its 4f electrons held in the core, so their moment and levels are left out. Its PAW file is pslibrary's, regenerated with an added f projector that was set by agreement with VASP."], "caution": "The crystal's structure or ground state is in some doubt; see the notes after the results.", "values": {"mean_charges_e": {"Pr": 1.76, "Si": 2.16, "P": -1.31}, "charges_of_unlike_sites_e": {"P1": -1.59, "P2": -1.71, "P3": -1.63, "P4": -1.74, "P5": -0.58, "P6": -0.58}, "mean_basin_volumes_Å3": {"Pr": 20.3, "Si": 8.2, "P": 26.5}}, "structure": {"cell": {"a": 5.904, "b": 25.523, "c": 5.738}, "sites": [["Pr", "4a", 0.025, 0.0984, 0], ["Pr", "4a", 0.026, 0.4098, 0.4993], ["Si", "4a", 0.055, 0.7062, 0.4213], ["Si", "4a", 0.1155, 0.2092, 0.4235], ["P", "4a", 0.0187, 0.1281, 0.5025], ["P", "4a", 0.0227, 0.7118, 0.032], ["P", "4a", 0.029, 0.3754, 0.0022], ["P", "4a", 0.0867, 0.2162, 0.0339], ["P", "4a", 0.1836, 0.9977, 0.2979], ["P", "4a", 0.1853, 0.9978, 0.6957]], "relaxed_in": "r²SCAN", "starting_structure": "a calculated one from the Materials Project"}, "ground_state": {"method": "r²SCAN", "program": "our DFT code", "energy_above_hull_meV_per_atom": 0, "magnetic_order_without_4f_moments": "none"}, "notes_on_the_results": {"notes": ["The remaining notes are on the crystal's structure and ground state.", "Learned potentials relaxed some other structures of this formula and put them higher, and DFT didn't calculate them, so one may still be lower.", "In r²SCAN, a gap as narrow as this crystal's is often half the real one, or less."]}, "run_times": {"this_property": ["Our DFT code, r²SCAN single point with Bader charges (40 atoms, 50 k-points): 78 s on 16 vCPUs (AMD EPYC)."]}}